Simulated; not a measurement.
{"formula": "FeCuZn", "space_group": "I4mm", "property": "Bader charges", "method": {"name": "r²SCAN, with Bader's analysis of the density", "program": "our DFT code", "known_error": "In our tests on over 100 crystals, our DFT code's and VASP's mean charges of an element differed by 0.01 e in the median, and by about 0.3 e at most, in perchlorates, where our DFT code's match a calculation with all the electrons."}, "notes": ["A Bader charge is not an oxidation state: in a salt it's usually smaller, and in an alloy it also counts how the atoms share the space.", "Our own script averages the atoms' charges, and gives any maximum of the density on a bond between two like atoms of a non-metal or metalloid to those atoms.", "Electrons between the atoms, as in an electride, count as an atom's unless the density has a maximum there.", "The remaining notes are on the crystal's structure and ground state.", "r²SCAN puts the magnetic metals Cr, Fe and Co too low in energy beside many of their compounds, so one that has been made can seem unstable, most of all where that element is among its competing phases.", "r²SCAN can give a metal moments that are too large, or that the real one lacks, and can choose the wrong order."], "values": {"mean_charges_e": {"Fe": 0.2, "Cu": -0.21, "Zn": 0.01}, "mean_basin_volumes_Å3": {"Fe": 12.0, "Cu": 12.4, "Zn": 12.4}}, "structure": {"cell": {"a": 2.589, "c": 11.003}, "sites": [["Fe", "2a", 0, 0, 0], ["Cu", "2a", 0, 0, 0.3363], ["Zn", "2a", 0, 0, 0.6709]], "relaxed_in": "r²SCAN", "starting_structure": "a calculated one from the Alexandria database"}, "ground_state": {"method": "r²SCAN", "program": "our DFT code", "energy_above_hull_meV_per_atom": 91, "magnetic_order": "ferromagnetic"}, "run_times": {"this_property": ["Our DFT code, r²SCAN single point with Bader charges (3 atoms, 6,400 k-points, spin-polarised): 3.2 min on 4 vCPUs (Intel Xeon)."]}}